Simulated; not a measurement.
{"formula": "KHo2CuSe4", "space_group": "Cmcm", "property": "electric field gradients and quadrupole couplings", "method": {"name": "r²SCAN+rVV10", "program": "our DFT code", "known_error": "In our tests on 74 crystals, 83 quadrupole couplings of various elements lay typically 10% from the measured ones, and within 25% four times in five, though small ones can be far off."}, "notes": ["The gradients are for atoms at rest. Vzz is the tensor's principal value of largest size. A coupling is the size of eQVzz/h, for the isotope's tabulated quadrupole moment Q (Stone, IAEA, INDC(NDS)-0833, 2021). A site's number counts its element's sites in the structure's order.", "Any hyperfine field from the 4f moments of Ho is left out.", "The remaining notes are on the crystal's structure and ground state.", "Ho is calculated as trivalent, with its 4f electrons held in the core, so their moment and levels are left out. Its PAW file is pslibrary's, regenerated with an added f projector that was set by agreement with VASP.", "r²SCAN+rVV10 puts Cu's and Ag's filled d levels too high, so such a compound's gap is typically 0.6 to 1.1 eV too narrow, and can close."], "caution": "Some of these results are doubtful; see the notes after them.", "values": {"sites": {"K": {"Vzz_1e21_V_per_m2": 0.69, "asymmetry": 0.1, "isotope": "39K", "quadrupole_coupling_size_MHz": 1.01, "highest_NQR_line_MHz": 0.505}, "Ho": {"Vzz_1e21_V_per_m2": null}, "Cu": {"Vzz_1e21_V_per_m2": 2.64, "asymmetry": 0.85, "Vzz_axis": "along c", "isotope": "63Cu", "quadrupole_coupling_size_MHz": 14.0, "highest_NQR_line_MHz": 7.83}, "Se1": {"Vzz_1e21_V_per_m2": -5.89, "asymmetry": 0.53}, "Se2": {"Vzz_1e21_V_per_m2": 9.16, "asymmetry": 0.4}, "Se3": {"Vzz_1e21_V_per_m2": 8.26, "asymmetry": 0.14}}}, "structure": {"cell": {"a": 4.06, "b": 13.796, "c": 14.148}, "sites": [["K", "4c", 0, 0.1125, 0.25], ["Ho", "8f", 0, 0.3655, 0.0647], ["Cu", "4c", 0, 0.8399, 0.25], ["Se", "4a", 0, 0, 0], ["Se", "4c", 0, 0.4369, 0.25], ["Se", "8f", 0, 0.2664, 0.6122]], "relaxed_in": "r²SCAN+rVV10", "starting_structure": "a measured one from the Crystallography Open Database"}, "ground_state": {"method": "r²SCAN+rVV10", "program": "our DFT code", "energy_above_hull_meV_per_atom": 0, "magnetic_order_without_4f_moments": "none"}, "notes_on_the_results": {"notes": ["In 10²¹ V/m², Vzz comes out as +1.3 (asymmetry 0.60) at Ho. That isn't given as a value, since the 4f electrons are frozen as a round shell, which leaves out their own gradient.", "By Löwdin's projections, Cu's d orbitals hold 9.80 electrons, and dxy + dx²−y² − (dxz + dyz)/2 − dz² is +0.03, with z along the axis of Vzz. These counts move charge from anions to cations, so they compare only between sites with like neighbours, and to about 0.03 electron. A positive imbalance makes Vzz more positive, but uneven p orbitals, which aren't counted, often outweigh it.", "Where the asymmetry is near 1, Vzz's sign and axis say little."]}, "run_times": {"this_property": ["Our DFT code, r²SCAN+rVV10 single point with electric field gradients (16 atoms, 96 k-points): 56 s on 4 vCPUs (AMD EPYC).", "Our DFT code, r²SCAN+rVV10 single point (16 atoms, 96 k-points): 82 s on 4 vCPUs (AMD EPYC).", "Together these used 9.2 vCPU-minutes."]}}